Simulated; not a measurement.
{"subject": "Si₃Ge with Te on 3.12% of the Ge sites (3.8×10²⁰ cm⁻³)", "series": ["Dopants on 3.12% of the Ge sites of Si₃Ge (3.8×10²⁰ cm⁻³)", "Te on Ge in Si₃Ge"], "host": {"name": "Si₃Ge", "space_group": "P-4m2", "conventional_vectors_ang": {"a": [0.0, -3.886, 0.0], "b": [3.886, 0.0, 0.0], "c": [0.0, 0.0, 5.493]}, "about": "Its lattice was relaxed beforehand in our DFT code, with r²SCAN. It's an ordered model of an alloy whose real crystals are usually disordered.", "conduction_edge_at": "M", "valence_edge_at": "Γ"}, "cell": {"about": "One neutral dopant in a periodic cell with the undoped lattice, so the dopants form an ordered array, all of them substitutional, with no pairs, clusters or compensating defects. It doesn't show whether so much can be dissolved, or how much of it would be active in a real sample. In particular, one neutral dopant can't form a negative DX centre by taking another's electron.", "formula": "Ge31Si96Te", "nearest_dopants_apart_ang": 15.5, "vectors_ang": [[7.771, 7.771, 10.985], [7.771, -7.771, -10.985], [-7.771, 7.771, -10.985]]}, "structure": {"method": "r²SCAN in VASP 6.6.1 (our patched build), on a k-mesh of 3×3×3, through Γ, with our own optimiser. PBEsol first relaxed 6 starts with no symmetry in a cell of 64 atoms: the dopant on its site, with its neighbours moved out or in, with a bond broken in either of two ways, and shaken. r²SCAN then relaxed the lowest few there, each with the symmetry that it nearly had, and the best once more with no symmetry and a bond stretched. The lowest, and up to three others that might be lower at this concentration, were then relaxed in this cell. A form with less symmetry is taken only if it's lower by about 0.03 eV. In r²SCAN, a dopant whose valence differs from the replaced atom's began with a moment, and unless one is given lost it, or was lower without it. A hybrid's own relaxation, which wasn't run, might trap a carrier that this leaves free.", "known_error": "The search can miss a lower form for a dopant with two or more spare electrons. ", "site": "Ge site, beside 4 Si", "point_group": "-42m", "keeps_the_site's_symmetry": true, "dopant's_move_ang": 0.0, "bonds_ang": ["Si 2.654", "Si 2.654", "Si 2.654", "Si 2.654"], "the_replaced_atom's_bonds_ang": ["Si 2.396", "Si 2.396", "Si 2.396", "Si 2.396"], "atoms_near_the_dopant_ang": ["Te 0.000 0.000 0.000", "Si 0.000 2.148 1.559", "Si 2.148 0.000 -1.559", "Si -2.147 0.000 -1.559", "Si 0.000 -2.147 1.559", "Ge 0.000 3.926 -0.024", "Ge 3.926 0.000 0.024", "Ge 0.000 -3.926 -0.024", "Ge -3.926 0.000 0.024", "Si 1.981 1.948 2.780", "Si 1.948 1.981 -2.781", "Si -1.948 -1.981 -2.780", "Si -1.981 -1.948 2.780", "Si -1.948 1.981 -2.781", "Si 1.981 -1.948 2.780", "Si 1.948 -1.981 -2.780", "Si -1.981 1.948 2.780"]}, "lattice_strain": {"method": "r²SCAN in VASP 6.6.1 (our patched build): the doped cell's stress, less the undoped cell's and corrected for the plane waves' cutoff and the forces left on its atoms, over the host's stiffness. This is the strain that would free the cell, to first order, averaged over the dopant's orientations. It includes the free carriers' own effect. The bands below are at the undoped lattice, and the gap's further change is the undoped host's under this strain, in r²SCAN.", "known_error": "Against measured lattices, for 17 dopants in Si, Ge, diamond, GaAs, GaSb and two oxides, the median error in the strain over the dopants' density was 0.25 Å³, or 9%, with every sign right, which passed our check. In those oxides, Nb's in SrTiO₃ was 1% too large, and Sn's in In₂O₃ 37% too small. It has no layered host. ", "mean_linear_strain_percent": 0.104, "by_axis_percent": {"across c": 0.039, "along c": 0.235}, "linear_strain_over_the_dopants'_density_ang3": 2.77, "gap's_further_change_eV": -0.005}, "bands": {"method": "Each method is a self-consistent run in VASP 6.6.1 (our patched build) on the structure above, with a Gaussian smearing of 0.08 eV and no spin–orbit coupling. Our own script unfolds its orbitals by projecting them on the host's Bloch states. A doped cell's band edge is where most of the weight of the host's edge state has gone, so the dopant's own states may lie in the gap beyond it. Where the dopant splits degenerate states, an edge or valley is the mean of those that fold onto one k-point of the cell. Changes are from the same cell with no dopant, and an edge's own shift is against the mean potential at the cores of the host's atoms beyond the dopant's neighbours. A share on an atom is that of the weight within all the atoms' spheres. Carriers count as free where over half of their orbital (or 35%, if that gives a whole number of them) lies on the host's few states nearest the edge, or nearly all on its nearest dozen, and the edge itself holds some. Two filled orbitals that share one such state evenly count as one. The plane waves reach 330 eV, with the PAW files Ge_GW, Si_GW and Te_GW. The undoped host's Fermi surface for that many carriers comes from fine k-meshes of its primitive cell, in the same method, at 0 K, and gives the rigid bands' values. The unfolded band's shift and slope at 2 pairs of k-points then give the values with the dopant, and those with the same carriers in a uniform background in its place. Those points lie away from the array's Bragg planes, on HSE06's surface for the nearest of 0.5, 1, 2 or 3 carriers in the cell. An ordered array also slows an orbital just by mixing in the host's states that it folds nearby, as a random alloy wouldn't. So the slope is divided by that which the same mixture of up to 14 of the nearest would have in the rigid bands. The Fermi level and the edges keep the array's repulsion between those states, except among nearly level ones, whose mean is taken. The optical mass is ne²/ε₀ωp², with ωp unscreened, so a measured plasma edge lies lower by about √ε∞. It has no enhancement by phonons. None of these functionals has the carriers' dynamical screening, which narrows a real doped crystal's gap, and only the hybrid has part of their exchange. The array folds host states near the conduction edge onto each other, and the dopant's self-consistent potential mixes them. The scattering potential is the root-mean-square matrix element between those that first become nearly level, about 0.21 eV from the edge and 0.57 Å⁻¹ apart, times the cell's volume. Where a second band is nearly level at the same wavevector, the mean includes the element with it too, which may be zero by symmetry. In the Born approximation the rate of scattering between them goes as its square. It isn't a mobility, and says nothing of scattering between other states. It's left out where the dopant mixes them strongly with further levels.", "known_error": "The masses missed our check against measured plasma energies: for 10 pairs of host and dopant, HSE06's median error was 32%, and the meta-GGAs' 19 to 34%. In HSE06, Mo in In₂O₃ got no mass, and counts as a miss. P in Ge was within 1%, Sn in In₂O₃ about 10% too light, C in GaAs 45% too heavy, and Nb in SrTiO₃ 65% too light. Two labs' masses for Al in ZnO themselves differ by a factor of 1.8. The rise of the absorption edge, or of the Fermi level over the valence edge, missed our check: for 10 donors in oxides and GaN, HSE06's was always above the measured one, by a median of 0.24 eV, or 82%, and the meta-GGAs' by 0.23 to 0.29 eV. It had the right order in 39 of the 41 pairs of one lab's samples that differ by over 0.05 eV. The gap's narrowing by carriers missed our check: for Si in β-Ga₂O₃ and Zn in GaAs, HSE06 gave only about 12% of that inferred from measurements, and the meta-GGAs about 5%. In our tests on F in ZnO and Al in Si, a cutoff of 620 eV with finer grids moved the meta-GGAs' change of gap, Fermi level and mass by at most 1%. For Al in 54 atoms of Si, a finer k-mesh moved HSE06's by 3%, 1% and under 1%. The array's shape matters. For 147 dopants in two shapes of cell, scaled to one concentration, r²SCAN's change of gap differed by a median of 0.012 eV (28% of it), and for one in ten by over 0.04 eV, or more than its own size. Between two shapes of cell, for 120 donors and acceptors in r²SCAN, the dopant's effect on the Fermi level differed by a median of 0.006 eV (2% of its depth), and for one in ten by over 0.04 eV (9%). Its effect on the mass differed by under 4% of the mass for nine in ten. ", "HSE06, a screened hybrid": {"k_mesh": "2×2×2, shifted off Γ", "spin": "It was run without spin.", "outcome": "Each dopant gives 2 free electrons to the host's conduction band, or 7.5×10²⁰ cm⁻³.", "undoped_gap_eV": 0.905, "gap_change_eV": -0.282, "conduction_edge": {"shift_eV": -0.321, "weight_kept_percent": 68, "on_the_dopant_percent": 11.0, "split_between": [{"shift_eV": -0.321, "weight_percent": 68}, {"shift_eV": 0.191, "weight_percent": 24}]}, "valence_edge": {"shift_eV": -0.039, "weight_kept_percent": 99, "on_the_dopant_percent": 1.1}, "next_valleys": [{"band": "conduction", "at": "0.33 of the way from Γ to Z", "from_the_edge_when_undoped_eV": 0.18, "change_eV": 0.194}], "free_electrons": {"with_the_dopant": {"fermi_level_above_the_conduction_edge_eV": 0.535, "fermi_level_above_the_valence_edge_eV": 1.158, "optical_mass_in_electron_masses": 0.438, "unscreened_plasma_energy_eV": 1.54}, "undoped_in_a_uniform_background": {"gap_change_eV": -0.044, "fermi_level_above_the_conduction_edge_eV": 0.424, "optical_mass_in_electron_masses": 0.428, "unscreened_plasma_energy_eV": 1.56}, "undoped_with_rigid_bands": {"fermi_level_above_the_conduction_edge_eV": 0.404, "optical_mass_in_electron_masses": 0.431, "optical_mass_by_axis": {"across c": 0.441, "along c": 0.413}, "unscreened_plasma_energy_eV": 1.55, "states_at_the_fermi_level_per_eV_cm3": 4.1e+21}}, "band_at_the_fermi_surface": {"slope_over_the_undoped_band's": 0.98, "at_each_pair_of_k_points": [1.1, 0.9], "with_only_the_seven_nearest_put_down_to_the_array": 0.98, "with_the_array's_own_slowing": 0.72, "weight_kept_percent": 62, "on_the_dopant_percent": 9.3, "mostly_in_its_shell": "s", "on_the_replaced_atom_when_undoped_percent": 1.1}, "scattering_potential_for_electrons_eV_ang3": 83.0, "notes": ["The mass with the dopant is rough, and may change much with the cell, since the band keeps only 62% of its weight at the sampled k-points."]}, "r²SCAN, a meta-GGA": {"k_mesh": "4×4×4, shifted off Γ", "spin": "It was started with a moment, and lost it.", "outcome": "Each dopant gives 2 free electrons to the host's conduction band, or 7.5×10²⁰ cm⁻³.", "undoped_gap_eV": 0.553, "gap_change_eV": -0.203, "conduction_edge": {"shift_eV": -0.244, "weight_kept_percent": 72, "on_the_dopant_percent": 10.0, "split_between": [{"shift_eV": -0.244, "weight_percent": 72}, {"shift_eV": 0.208, "weight_percent": 21}]}, "valence_edge": {"shift_eV": -0.041, "weight_kept_percent": 98, "on_the_dopant_percent": 1.1}, "next_valleys": [{"band": "conduction", "at": "0.33 of the way from Γ to Z", "from_the_edge_when_undoped_eV": 0.189, "change_eV": 0.142}], "free_electrons": {"with_the_dopant": {"fermi_level_above_the_conduction_edge_eV": 0.488, "fermi_level_above_the_valence_edge_eV": 0.837, "optical_mass_in_electron_masses": 0.457, "unscreened_plasma_energy_eV": 1.51}, "undoped_in_a_uniform_background": {"gap_change_eV": -0.001, "fermi_level_above_the_conduction_edge_eV": 0.398, "optical_mass_in_electron_masses": 0.441, "unscreened_plasma_energy_eV": 1.53}, "undoped_with_rigid_bands": {"fermi_level_above_the_conduction_edge_eV": 0.403, "optical_mass_in_electron_masses": 0.442, "optical_mass_by_axis": {"across c": 0.451, "along c": 0.425}, "unscreened_plasma_energy_eV": 1.53, "states_at_the_fermi_level_per_eV_cm3": 4.2e+21}, "rigid_bands'_change_with_spin_orbit_coupling": {"fermi_level's_depth_eV": 0.0, "optical_mass_percent": 0}}, "band_at_the_fermi_surface": {"slope_over_the_undoped_band's": 0.97, "at_each_pair_of_k_points": [1.06, 0.9], "with_only_the_seven_nearest_put_down_to_the_array": 0.96, "with_the_array's_own_slowing": 0.74, "weight_kept_percent": 67, "on_the_dopant_percent": 9.0, "mostly_in_its_shell": "s", "on_the_replaced_atom_when_undoped_percent": 1.1}, "scattering_potential_for_electrons_eV_ang3": 46.0, "notes": ["The mass with the dopant is rough, and may change much with the cell, since the band keeps only 67% of its weight at the sampled k-points."]}, "TASK, a meta-GGA made for band gaps": {"k_mesh": "4×4×4, shifted off Γ", "spin": "It was started with a moment, and lost it.", "outcome": "Each dopant gives 2 free electrons to the host's conduction band, or 7.5×10²⁰ cm⁻³.", "undoped_gap_eV": 0.757, "gap_change_eV": -0.251, "conduction_edge": {"shift_eV": -0.296, "weight_kept_percent": 72, "on_the_dopant_percent": 10.0, "split_between": [{"shift_eV": -0.296, "weight_percent": 72}, {"shift_eV": 0.252, "weight_percent": 22}]}, "valence_edge": {"shift_eV": -0.044, "weight_kept_percent": 99, "on_the_dopant_percent": 1.1}, "next_valleys": [{"band": "conduction", "at": "0.33 of the way from Γ to Z", "from_the_edge_when_undoped_eV": 0.254, "change_eV": 0.166}], "free_electrons": {"with_the_dopant": {"fermi_level_above_the_conduction_edge_eV": 0.556, "fermi_level_above_the_valence_edge_eV": 1.061, "optical_mass_in_electron_masses": 0.446, "unscreened_plasma_energy_eV": 1.53}, "undoped_in_a_uniform_background": {"gap_change_eV": -0.025, "fermi_level_above_the_conduction_edge_eV": 0.464, "optical_mass_in_electron_masses": 0.428, "unscreened_plasma_energy_eV": 1.56}, "undoped_with_rigid_bands": {"fermi_level_above_the_conduction_edge_eV": 0.456, "optical_mass_in_electron_masses": 0.431, "optical_mass_by_axis": {"across c": 0.447, "along c": 0.403}, "unscreened_plasma_energy_eV": 1.55, "states_at_the_fermi_level_per_eV_cm3": 4e+21}}, "band_at_the_fermi_surface": {"slope_over_the_undoped_band's": 0.97, "at_each_pair_of_k_points": [1.06, 0.9], "with_only_the_seven_nearest_put_down_to_the_array": 0.96, "with_the_array's_own_slowing": 0.75, "weight_kept_percent": 66, "on_the_dopant_percent": 9.4, "mostly_in_its_shell": "s", "on_the_replaced_atom_when_undoped_percent": 1.1}, "scattering_potential_for_electrons_eV_ang3": 90.0, "notes": ["The mass with the dopant is rough, and may change much with the cell, since the band keeps only 66% of its weight at the sampled k-points."]}, "LAK, a meta-GGA made for gaps and bonding": {"k_mesh": "4×4×4, shifted off Γ", "spin": "It was started with a moment, and lost it.", "outcome": "Each dopant gives 2 free electrons to the host's conduction band, or 7.5×10²⁰ cm⁻³.", "undoped_gap_eV": 0.928, "gap_change_eV": -0.244, "conduction_edge": {"shift_eV": -0.283, "weight_kept_percent": 64, "on_the_dopant_percent": 12.0, "split_between": [{"shift_eV": -0.285, "weight_percent": 64}, {"shift_eV": 0.186, "weight_percent": 28}]}, "valence_edge": {"shift_eV": -0.039, "weight_kept_percent": 99, "on_the_dopant_percent": 1.0}, "next_valleys": [{"band": "conduction", "at": "0.33 of the way from Γ to Z", "from_the_edge_when_undoped_eV": 0.156, "change_eV": 0.171}], "free_electrons": {"undoped_in_a_uniform_background": {"gap_change_eV": 0.003, "fermi_level_above_the_conduction_edge_eV": 0.36, "optical_mass_in_electron_masses": 0.453, "unscreened_plasma_energy_eV": 1.51}, "undoped_with_rigid_bands": {"fermi_level_above_the_conduction_edge_eV": 0.365, "optical_mass_in_electron_masses": 0.454, "optical_mass_by_axis": {"across c": 0.462, "along c": 0.437}, "unscreened_plasma_energy_eV": 1.51, "states_at_the_fermi_level_per_eV_cm3": 4.4e+21}}, "scattering_potential_for_electrons_eV_ang3": 64.0, "notes": ["We couldn't follow the unfolded band at the sampled k-points, where the dopant mixes strongly with it or another band crosses it, so it's given no Fermi level or mass."]}, "agreement": "The methods agree on the number of free carriers. At the undoped lattice the gap narrows in HSE06, r²SCAN, TASK and LAK. Against the rigid bands', the optical mass changes by no more than 8% in HSE06, r²SCAN and TASK."}, "run_times": ["PBEsol relaxation of a doped cell in VASP, 6 runs (64 atoms): 181 to 479 s each on 8 vCPUs (AMD EPYC, Intel Xeon).", "r²SCAN relaxation of a doped cell in VASP, 2 runs (64 atoms): 703 to 1,047 s each on 16 vCPUs (AMD EPYC).", "r²SCAN relaxation of a doped cell in VASP, 3 runs (64 to 128 atoms): 807 to 1,032 s each on 32 vCPUs (AMD EPYC, Intel Xeon).", "r²SCAN bands of the doped cell in VASP, 2 runs (128 atoms): 1,934 to 2,945 s each on 32 vCPUs (AMD EPYC, Intel Xeon).", "r²SCAN stress of the doped cell in VASP (128 atoms): 5,310 s on 32 vCPUs (AMD EPYC).", "r²SCAN stress of the undoped cell in VASP (128 atoms): 2,917 s on 32 vCPUs (AMD EPYC).", "r²SCAN bands of the undoped cell in VASP (128 atoms): 1,441 s on 32 vCPUs (Intel Xeon).", "r²SCAN bands of the undoped cell with carriers in a uniform background in VASP (128 atoms): 1,412 s on 32 vCPUs (AMD EPYC).", "TASK bands of the doped cell in VASP (128 atoms): 3,955 s on 32 vCPUs (AMD EPYC).", "TASK bands of the undoped cell in VASP (128 atoms): 1,370 s on 32 vCPUs (AMD EPYC).", "TASK bands of the undoped cell with carriers in a uniform background in VASP (128 atoms): 1,416 s on 32 vCPUs (AMD EPYC).", "LAK bands of the doped cell in VASP (128 atoms): 4,004 s on 32 vCPUs (AMD EPYC).", "LAK bands of the undoped cell in VASP (128 atoms): 1,911 s on 32 vCPUs (AMD EPYC).", "LAK bands of the undoped cell with carriers in a uniform background in VASP (128 atoms): 2,421 s on 32 vCPUs (AMD EPYC).", "HSE06 bands of the doped cell in VASP (128 atoms): 11,094 s on 32 vCPUs (AMD EPYC).", "HSE06 bands of the undoped cell in VASP (128 atoms): 12,915 s on 32 vCPUs (AMD EPYC).", "HSE06 bands of the undoped cell with carriers in a uniform background in VASP (128 atoms): 12,018 s on 32 vCPUs (AMD EPYC)."]}